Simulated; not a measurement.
{"formula": "C4H14F5InN2", "space_group": "Ibam", "property": "Seebeck coefficient against doping and temperature", "of": {"carriers": "electrons"}, "method": {"name": "Boltzmann equation at a constant relaxation time, on HSE06's bands with spin–orbit coupling, as our own script fitted them to its levels and r²SCAN's", "program": "The DFT code and BoltzTraP2 26.3.1", "known_error": "In our only tests with gaps over 1 eV in r²SCAN, on three oxides and TiCoSb, whose gaps reach 2.2 eV, it fell short of all 14 measured coefficients, typically by a third."}, "notes": ["BoltzTraP2 interpolated the bands from 95 k-points that symmetry leaves distinct, and misses further points near the edges by about 3 meV.", "Each mass is that of one parabolic band with as many electrons and the same conductivity or Seebeck coefficient.", "The values without an axis are for grains of all orientations side by side.", "While one sign of carrier conducts, the coefficient depends on how the relaxation time changes with energy, and not on its length. The second set of values has scattering in proportion to the density of states, which in doped crystals missed measurements by more, nearly always falling short, and sometimes had the wrong sign.", "The highest power factor is sought among the dopings of 10¹⁷ to 10²¹ per cm³ that give the coefficient the carriers' own sign, and leave the Fermi level within 0.5 eV of the gap.", "Doping only moves the Fermi level in the static crystal's bands, which is crude at 10²¹ per cm³. Phonon drag and polarons are left out, and whether the crystal can be so doped or so heated isn't calculated.", "The remaining notes are on the crystal's structure and ground state.", "The gap in r²SCAN+rVV10 is typically 20 to 30% too narrow, by our tests."], "caution": "Some of these results are doubtful; see the notes after them.", "structure": {"cell": {"a": 9.047, "b": 11.258, "c": 8.484}, "sites": [["N", "8j", 0.2136, 0.2832, 0], ["H", "8j", 0.205, 0.1929, 0], ["H", "16k", 0.0065, 0.3044, 0.1047], ["H", "16k", 0.1392, 0.4999, 0.1037], ["H", "16k", 0.2302, 0.1896, 0.3991], ["In", "4a", 0, 0, 0.25], ["C", "8j", 0.0641, 0.337, 0], ["C", "8j", 0.0761, 0.4713, 0], ["F", "4c", 0, 0, 0], ["F", "16k", 0.1604, 0.1296, 0.2414]], "relaxed_in": "r²SCAN+rVV10", "starting_structure": "a measured one from the Crystallography Open Database"}, "values": {"net_doping_per_cm3": [1e+18, 1e+19, 1e+20, 1e+21], "seebeck_coefficient_microvolt_per_K": {"300 K": [-547, -350, -166, -43], "600 K": [-638, -440, -246, -80], "900 K": [-684, -486, -289, -105]}, "seebeck_coefficient_with_scattering_by_density_of_states_microvolt_per_K": {"300 K": [-492, -296, -121, -41], "600 K": [-587, -390, -201, -77], "900 K": [-648, -451, -259, -107]}, "seebeck_coefficient_by_axis_microvolt_per_K": {"a": {"300 K": [-550, -353, -169, -42], "600 K": [-639, -441, -247, -71], "900 K": [-678, -480, -283, -88]}, "b": {"300 K": [-534, -337, -153, -30], "600 K": [-616, -418, -224, -56], "900 K": [-657, -458, -262, -73]}, "c": {"300 K": [-553, -356, -172, -47], "600 K": [-646, -448, -255, -88], "900 K": [-694, -496, -300, -116]}}, "conductivity_over_relaxation_time_1e18_per_ohm_m_s": {"300 K": [0.022, 0.22, 2.2, 19], "600 K": [0.021, 0.21, 2.1, 19], "900 K": [0.02, 0.2, 2.0, 18]}, "conductivity_over_relaxation_time_by_axis_1e18_per_ohm_m_s": {"a": {"300 K": [0.0086, 0.087, 0.87, 7.7], "600 K": [0.0084, 0.084, 0.83, 7.3], "900 K": [0.0078, 0.078, 0.78, 6.7]}, "b": {"300 K": [0.019, 0.19, 1.8, 11], "600 K": [0.016, 0.16, 1.5, 10], "900 K": [0.013, 0.13, 1.3, 9.4]}, "c": {"300 K": [0.039, 0.4, 4.0, 38], "600 K": [0.04, 0.4, 4.0, 38], "900 K": [0.039, 0.39, 3.9, 38]}}, "fermi_level_above_the_conduction_band_bottom_eV": {"300 K": [-0.1, -0.04, 0.04, 0.22], "600 K": [-0.25, -0.13, 0.0, 0.21], "900 K": [-0.43, -0.25, -0.06, 0.2]}, "conductivity_mass_in_electron_masses": {"300 K": [1.3, 1.3, 1.3, 1.5], "600 K": [1.3, 1.3, 1.3, 1.5], "900 K": [1.4, 1.4, 1.4, 1.6]}, "seebeck_mass_in_electron_masses": {"300 K": [1.5, 1.5, 1.5, 1.4], "600 K": [1.5, 1.5, 1.5, 1.4], "900 K": [1.5, 1.5, 1.4, 1.3]}, "highest_power_factor_over_relaxation_time_1e10_W_per_m_K2_s": {"300 K": 6.4, "600 K": 16, "900 K": 24}, "doping_at_that_power_factor_per_cm3": {"300 K": 2e+20, "600 K": 3e+20, "900 K": 5e+20}, "seebeck_coefficient_at_that_power_factor_microvolt_per_K": {"300 K": -130, "600 K": -152, "900 K": -164}, "gap_of_these_bands_eV": 7.48}, "ground_state": {"method": "r²SCAN+rVV10", "program": "dft", "energy_above_hull_meV_per_atom": 51, "magnetic_order": "none"}, "notes_on_the_results": {"notes": ["The bands are r²SCAN's, corrected by a fit to HSE06's own levels at 47 k-points. Near the edges the fit misses a point that is left out of it by about 18 meV, on average.", "The bands have a gap of 7.48 eV, against a gap of 6.31 eV in r²SCAN with spin–orbit coupling.", "Within 0.3 eV of their bottom, the conduction bands have minima at Γ (one valley). Near the valence band's top the fit misses one of HSE06's own levels by 73 meV."]}, "run_times": {"this_property": ["r²SCAN single point (52 atoms, 3×3×3 k-mesh): 11 s on 4 vCPUs (AMD EPYC).", "r²SCAN single point (52 atoms, 96 k-points): 11 s on 16 vCPUs (AMD EPYC).", "r²SCAN single point with band energies, 2 runs (52 atoms, 3×3×3 k-mesh): 16 s (bands at 15 k-points) and 18 s (bands at 56 k-points) on 16 vCPUs.", "r²SCAN+SOC single point with band energies, 5 runs (52 atoms, 3×3×3 k-mesh): from 15 s (bands at 5 k-points) to 89 s (bands at 56 k-points) on 16 vCPUs (Intel Xeon), summing to 3.9 min.", "Gaussian-process model of a hybrid's correction to the bands, 4 runs: 1 to 2 s each on 4 vCPUs (AMD EPYC), summing to 6 s.", "HSE06+SOC single point with band energies, 4 runs (52 atoms, 2×2×2 k-mesh, light settings): from 2.2 min (bands at 12 k-points) to 3.4 min (bands at 9 k-points) on 32 vCPUs (Intel Xeon), summing to 11 min.", "BoltzTraP2, band interpolation and Boltzmann transport (52 atoms, 23 bands, 95 irreducible k-points): 5 s on 4 vCPUs (AMD EPYC).", "BoltzTraP2, band interpolation and search for valleys (52 atoms, 23 bands, 95 irreducible k-points): 3 s on 4 vCPUs (AMD EPYC).", "Together these used 7.2 vCPU-hours."]}}